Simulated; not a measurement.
{"formula": "Ag3CuSb3Se8", "space_group": "R-3m", "property": "plasma frequency and Fermi velocity", "method": {"name": "r²SCAN", "program": "The DFT code and BoltzTraP2 26.3.1", "known_error": "In our tests on 28 metals, its plasma frequencies missed the measured ones by 13% in the median and were mostly too high, most of all in the magnets Fe and FeSn, at 1.7 and 2.6 times the measured."}, "notes": ["BoltzTraP2 interpolated the bands from 489 irreducible k-points. The sums over the Fermi surface are at 300 K, without spin–orbit coupling. The plasma frequency is Drude's, unscreened. All electrons are taken to have one mean free path λ, which isn't calculated. Correlations that make electrons heavier are left out.", "These are the figures of the magnetic order that is given, and can change much with that order.", "The remaining notes are on the crystal's structure and ground state.", "r²SCAN can give a metal moments that are too large, or that the real one lacks, and can choose the wrong order."], "structure": {"cell": {"a": 7.9, "c": 19.666}, "sites": [["Ag", "9d", 0.5, 0, 0.5], ["Cu", "3a", 0, 0, 0], ["Sb", "9e", 0.5, 0, 0], ["Se", "6c", 0, 0, 0.2481], ["Se", "18h", 0.1542, 0.8458, 0.079]], "relaxed_in": "r²SCAN", "starting_structure": "a calculated one from the Alexandria database"}, "values": {"plasma_frequency_eV": 2.99, "rms_fermi_velocity_1e5_m_per_s": 4.86, "resistivity_times_mean_free_path_1e-16_ohm_m2": 30.1, "lowest_plasma_frequency_eV": 2.59, "highest_plasma_frequency_eV": 3.17, "resistivity_times_mean_free_path_along_best_axis_1e-16_ohm_m2": 27.4, "resistivity_times_mean_free_path_along_worst_axis_1e-16_ohm_m2": 37.4, "spin_polarisation_of_current_percent": 30}, "ground_state": {"method": "r²SCAN", "program": "dft", "energy_above_hull_meV_per_atom": 66, "magnetic_order": "ferromagnetic"}, "notes_on_the_results": {"notes": ["The plasma frequency is 3.17 eV in the ab plane and 2.59 along c, with a root mean square of 2.99.", "The resistivity times λ is 27.4 × 10⁻¹⁶ Ω m² in the ab plane and 37.4 along c, with a harmonic mean of 30.1.", "The mean plasma frequency is 2.42 eV for the majority spin and 1.77 eV for the minority spin, which add in squares. In these sums the two spins have 0.13 and 0.22 states per eV and atom, with root-mean-square velocities of 6.43 and 3.62 × 10⁵ m/s. With one relaxation time, the current's spin polarisation is 30%, in favour of the majority spin."]}, "run_times": {"this_property": ["r²SCAN single point with band energies, 7 runs (15 atoms, 8×8×8 k-mesh, spin-polarised): from 43 s (bands at 32 k-points) to 2.1 min (bands at 320 k-points) on 16 vCPUs, summing to 9.8 min.", "BoltzTraP2, band interpolation and Boltzmann transport, 4 runs (15 atoms, 9 bands): from 4 s (32 irreducible k-points) to 7 s (489 irreducible k-points) on 4 vCPUs (AMD EPYC), summing to 20 s.", "Together these used 2.6 vCPU-hours."]}}